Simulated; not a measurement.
{"formula": "C13H9BrF3N", "space_group": "P2_1/m", "property": "band gap", "method": {"name": "HSE06, without phonons or spin–orbit coupling, but for the values that name the coupling", "program": "dft", "known_error": ""}, "notes": ["Coordinates of k are in the reciprocal axes of the conventional cell."], "structure": {"cell": {"a": 7.651, "b": 6.857, "c": 10.684, "beta": 104.66}, "sites": [["C", "2e", 0.018, 0.25, 0.305], ["C", "2e", 0.0709, 0.25, 0.1873], ["C", "2e", 0.0962, 0.25, 0.5256], ["C", "2e", 0.0975, 0.25, 0.7522], ["C", "2e", 0.2219, 0.25, 0.6584], ["C", "2e", 0.6243, 0.25, 0.9386], ["C", "2e", 0.7025, 0.25, 0.179], ["C", "2e", 0.7593, 0.25, 0.067], ["C", "2e", 0.7808, 0.25, 0.4199], ["C", "2e", 0.8294, 0.25, 0.3001], ["C", "2e", 0.8992, 0.25, 0.6692], ["C", "2e", 0.9136, 0.25, 0.5327], ["C", "2e", 0.9448, 0.25, 0.0704], ["H", "2e", 0.2141, 0.25, 0.1928], ["H", "2e", 0.56, 0.25, 0.1753], ["H", "2e", 0.9868, 0.25, -0.0192], ["H", "4f", 0.1238, 0.1223, 0.8149], ["H", "4f", 0.1769, 0.6227, 0.3125], ["H", "4f", 0.3111, 0.123, 0.6706], ["N", "2e", 0.1492, 0.25, 0.418], ["Br", "2e", 0.5353, 0.25, 0.4242], ["F", "2e", 0.4529, 0.25, 0.9488], ["F", "4f", 0.357, 0.5922, 0.1332]], "relaxed_in": "r²SCAN+rVV10", "starting_structure": "a measured one from the Crystallography Open Database"}, "values": {"band_gap_eV": 3.67, "gap_type": "indirect", "valence_top_at": "zone-boundary point k = (0.5, 0, −0.5)", "conduction_bottom_at": "Γ", "least_direct_gap_eV": 3.73, "least_direct_gap_at": "Γ", "band_gap_with_spin_orbit_eV": 3.66}, "ground_state": {"method": "r²SCAN+rVV10", "program": "dft", "energy_above_hull_meV_per_atom": 244, "band_gap_eV": 2.97, "magnetic_order": "none"}, "notes_on_the_results": {"notes": ["The gap with spin–orbit coupling is HSE06's, less the 0.01 eV that the coupling takes from the gap in r²SCAN on this structure.", "The remaining notes are on the crystal's structure and ground state.", "Its volume ends 7% smaller than in the measured structure from which it began. The calculation leaves out thermal and zero-point expansion."]}, "run_times": {"this_property": ["HSE06 single point with band energies (54 atoms, 18 k-points, bands at 7 k-points): 31 s on 16 vCPUs (AMD EPYC).", "r²SCAN single point, 2 runs (54 atoms): 6 s (18 k-points) and 19 s (72 k-points) on 16 vCPUs.", "r²SCAN single point with band energies, 3 runs (54 atoms, 18 k-points): from 8 s (bands at 21 k-points) to 32 s (bands at 69 k-points) on 16 vCPUs, summing to 52 s.", "r²SCAN+SOC single point with band energies (54 atoms, 18 k-points, with a search for the band edges over many further k-points): 16 s on 16 vCPUs (AMD EPYC).", "Together these used 33 vCPU-minutes.", "Of these, the runs added for a study of the band edges with spin–orbit coupling (methods run: r²SCAN, r²SCAN+SOC) used 25 vCPU-minutes.", "A calculation may also rest on runs that weren't added for it."]}}